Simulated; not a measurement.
{"formula": "SrMg3", "space_group": "Fm-3m", "property": "orbital make-up of the electronic states", "method": {"name": "r²SCAN, with Löwdin's projections of the states", "program": "our DFT code", "known_error": "In our tests on 61 crystals, our DFT code and VASP agreed within 0.05 eV on a centre and 1 point on a share nine times in ten, but another choice of orbitals often changes a share by 10 to 60% of itself, and typically moves a centre by 0.1 eV, or by 0.3 for an early metal's d and 0.7 for a metal's p."}, "notes": ["Our DFT code projects the states on free atoms' orbitals, made orthogonal by Löwdin's method, and our own script averages over energy, so counts and shares are approximate.", "Densities of states are of both spins, and are converged to about 5%, except beside narrow peaks and in dips. Those at the Fermi level are averaged over about 0.1 eV, so beside a steep edge they take in its tail.", "The empty d shell of Sr is projected on for the shares, and not for the counts.", "The d shell of Sr is wide enough to take in part of the neighbours' states, so its weight at the Fermi level can be too high."], "caution": "Some of these results are doubtful; see the notes after them.", "structure": {"cell": {"a": 7.682}, "sites": [["Sr", "4a", 0, 0, 0], ["Mg", "4b", 0.5, 0.5, 0.5], ["Mg", "8c", 0.25, 0.25, 0.25]], "relaxed_in": "r²SCAN", "starting_structure": "a calculated one from the Alexandria database"}, "values": {"states_at_the_fermi_level_per_eV_per_atom": 0.54, "mean_states_per_eV_per_atom_in_ranges_from_the_fermi_level": {"−1.5 to 0 eV": 0.54, "−0.3 to 0 eV": 0.69, "0 to 0.3 eV": 0.44, "0 to 1.5 eV": 0.37}, "shares_at_the_fermi_level_percent": {"Sr 4d": 57, "the rest": 43}, "states_at_the_fermi_level_per_eV_per_atom_of_its_element": {"Sr 4d": 1.23}}, "ground_state": {"method": "r²SCAN", "program": "our DFT code", "energy_above_hull_meV_per_atom": 77, "magnetic_order": "none"}, "notes_on_the_results": {"notes": ["This analysis names no shell of its elements.", "Within 1.5 eV of the Fermi level the density of states, per eV and atom and averaged over about 0.1 eV, is highest (0.80) at −0.30 eV. It stays above half of that from −1.03 to +0.23 eV. Within 1.5 eV of the Fermi level it is lowest (0.22) at +1.25 eV.", "The rest of the states lies in shells that aren't named, such as most elements' outer s, or in no orbital, as between the atoms. At the Fermi level it is so large that the named shells are a poor description. Most metals' empty p shells aren't projected on, so their neighbours' counts and shares take in part of that weight.", "The remaining notes are on the crystal's structure and ground state.", "Another structure of this formula, one from Alexandria in space group R-3m, lies 65 meV per atom below the crystal."]}, "run_times": {"this_property": ["Our DFT code, r²SCAN single point with density of states (4 atoms, 8×8×8 k-mesh, 15×15×15 k-mesh for the density of states): 13 s on 4 vCPUs (Intel Xeon)."]}}